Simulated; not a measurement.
{"formula": "C23H14N2", "space_group": "P2_1", "property": "orbital make-up of the electronic states", "method": {"name": "r²SCAN+rVV10, with Löwdin's projections of the states", "program": "our DFT code", "known_error": "In our tests on 61 crystals, our DFT code and VASP agreed within 0.05 eV on a centre and 1 point on a share nine times in ten, but another choice of orbitals often changes a share by 10 to 60% of itself, and typically moves a centre by 0.1 eV, or by 0.3 for an early metal's d and 0.7 for a metal's p."}, "notes": ["Our DFT code projects the states on free atoms' orbitals, made orthogonal by Löwdin's method, and our own script averages over energy, so counts and shares are approximate.", "A shell's centre is the mean energy of the middle 80% of its filled states, over all its element's atoms, and its marks are the means around their 10% and 90% points. Its count includes its share of the bonds, so a formally empty shell has one too.", "Energies are from the valence-band top, and states are counted down to −12 eV. A shell may have gaps between its marks, so its centre is a mean and needn't be a level. Weight in a distant band can pull a mark far out, and the centre too.", "The shares of the highest filled and the lowest empty state are means over any states that are degenerate with them. Those within 0.3 eV can differ, since a flatter band nearby can outweigh that state.", "The rest of the states lies in shells that aren't named, such as most elements' outer s, or in no orbital, as between the atoms."], "caution": "Some of these results are doubtful; see the notes after them.", "structure": {"cell": {"a": 12.999, "b": 3.752, "c": 15.272, "beta": 103.95}, "sites": [["C", "2a", 0.0009, 0, 0.3647], ["C", "2a", 0.0046, 0.9444, 0.2742], ["C", "2a", 0.0844, 0.9145, 0.4379], ["C", "2a", 0.0947, 0.794, 0.2573], ["C", "2a", 0.0994, 0.7057, 0.0898], ["C", "2a", 0.1388, 0.6866, 0.1829], ["C", "2a", 0.1625, 0.5881, 0.0343], ["C", "2a", 0.1757, 0.7589, 0.4217], ["C", "2a", 0.2426, 0.5432, 0.22], ["C", "2a", 0.2407, 0.9098, 0.7622], ["C", "2a", 0.2638, 0.4489, 0.0705], ["C", "2a", 0.2616, 0.5606, 0.3163], ["C", "2a", 0.277, 0.6215, 0.4678], ["C", "2a", 0.2787, 0.9239, 0.8542], ["C", "2a", 0.3043, 0.4249, 0.1628], ["C", "2a", 0.3013, 0.7518, 0.7071], ["C", "2a", 0.3192, 0.6109, 0.5644], ["C", "2a", 0.3284, 0.4998, 0.4014], ["C", "2a", 0.3787, 0.78, 0.8957], ["C", "2a", 0.4025, 0.606, 0.7493], ["C", "2a", 0.421, 0.4583, 0.601], ["C", "2a", 0.439, 0.6215, 0.844], ["C", "2a", 0.4614, 0.4537, 0.6921], ["H", "2a", 0.0212, 0.8136, 0.061], ["H", "2a", 0.0618, 0.5198, 0.7804], ["H", "2a", 0.0706, 0.6141, 0.6222], ["H", "2a", 0.0798, 0.9701, 0.5063], ["H", "2a", 0.1336, 0.607, 0.9616], ["H", "2a", 0.1649, 1.0257, 0.7292], ["H", "2a", 0.232, 0.0514, 0.8953], ["H", "2a", 0.3112, 0.3574, 0.0255], ["H", "2a", 0.3826, 0.3174, 0.1904], ["H", "2a", 0.4053, 0.3753, 0.4135], ["H", "2a", 0.4079, 0.7942, 0.9684], ["H", "2a", 0.4654, 0.3424, 0.5565], ["H", "2a", 0.4615, 0.8358, 0.279], ["H", "2a", 0.5152, 0.5023, 0.8753], ["N", "2a", 0.1722, 0.7111, 0.3321], ["N", "2a", 0.2611, 0.7495, 0.6166]], "relaxed_in": "r²SCAN+rVV10", "starting_structure": "a measured one from the Crystallography Open Database"}, "values": {"filled_shells": {"C 2p": {"electrons_per_atom": 2.7, "centre_eV": -5.56, "lower_mark_eV": -9.8, "upper_mark_eV": -1.8}, "H 1s": {"electrons_per_atom": 0.7, "centre_eV": -6.7, "lower_mark_eV": -10.3, "upper_mark_eV": -4.3}, "N 2p": {"electrons_per_atom": 3.2, "centre_eV": -5.05, "lower_mark_eV": -9.8, "upper_mark_eV": -1.5}}, "shares_within_0.3_eV_of_the_valence_band_top_percent": {"C 2p": 89, "N 2p": 11, "the rest": 1}, "shares_within_0.3_eV_of_the_conduction_band_bottom_percent": {"C 2p": 85, "N 2p": 11, "the rest": 3}, "shares_of_the_highest_filled_state_percent": {"C 2p": 87, "N 2p": 12, "the rest": 1}, "shares_of_the_lowest_empty_state_percent": {"C 2p": 82, "N 2p": 14, "the rest": 4}}, "ground_state": {"method": "r²SCAN+rVV10", "program": "our DFT code", "energy_above_hull_meV_per_atom": 184, "magnetic_order": "none"}, "notes_on_the_results": {"notes": ["What a shell has below the lowest energy that is counted, as in the 2s bands of N, O and F, is left out, so its count can be short. That limit may run through a band here, so the marks and centres of H 1s may depend on it.", "The remaining notes are on the crystal's structure and ground state.", "Its volume ends 6% smaller than in the measured structure from which it began. The calculation leaves out thermal and zero-point expansion.", "In our tests on crystals of molecules, so narrow a gap in r²SCAN+rVV10 was typically 25 to 40% narrower than HSE06's, which may itself be too narrow."]}, "run_times": {"this_property": ["Our DFT code, r²SCAN+rVV10 single point with density of states (78 atoms, 63 k-points, 300-point k-mesh for the density of states): 5.5 min on 16 vCPUs (AMD EPYC)."]}}